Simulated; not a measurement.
{"formula": "Ag3In2GaSe6", "space_group": "C2", "property": "large polarons", "method": {"name": "r²SCAN+rVV10, by Fröhlich's model and Feynman's solution of it, from the band masses, the Born charges and the vibrations at Γ, with the response to a field in r²SCAN", "program": "dft", "known_error": "In our tests on six simple semiconductors and halides, the electrons' coupling lay within 20% of the value that follows from measurements in five (listed by Devreese, arXiv:cond-mat/0004497) and was half of it in CuCl (whose measured phonon we took from memory), and holes, edges of d or f bands and compounds of Pb, Bi or Po weren't tested."}, "notes": ["Spin–orbit coupling is left out. Where an edge is made of the levels of In or Se, other than s levels, it can change that carrier's mass severalfold, and the other values change with the mass.", "Masses are in electron masses, at the polar phonons' energy from each band edge, and α is the Fröhlich coupling. The model leaves out short-range forces, which can trap a carrier whatever its α.", "The remaining notes are on the crystal's structure and ground state.", "r²SCAN+rVV10 puts Cu's and Ag's filled d levels too high, so such a compound's gap is typically 0.6 to 1.1 eV too narrow, and can close."], "caution": "Some of these results are doubtful; see the notes after them.", "structure": {"cell": {"a": 8.586, "b": 11.496, "c": 13.589, "beta": 108.41}, "sites": [["Ag", "2a", 0, 0, 0], ["Ag", "2b", 0, 0.2489, 0.5], ["Ag", "4c", 0.1601, 0.4937, 0.3293], ["Ag", "4c", 0.1684, 0.7439, 0.8438], ["In", "2a", 0, 0.4964, 0], ["In", "2b", 0, 0.7429, 0.5], ["In", "4c", 0.1592, 0.9952, 0.3285], ["Ga", "4c", 0.1662, 0.2471, 0.8321], ["Se", "4c", 0.0678, 0.1306, 0.1672], ["Se", "4c", 0.0849, 0.8653, 0.6687], ["Se", "4c", 0.0949, 0.3652, 0.677], ["Se", "4c", 0.1, 0.6273, 0.1642], ["Se", "4c", 0.2417, 0.3685, 0.9851], ["Se", "4c", 0.2496, 0.6159, 0.5017]], "relaxed_in": "r²SCAN+rVV10", "starting_structure": "a guess, made by putting other elements into another crystal's structure, and relaxing or resizing it with learned potentials"}, "values": {"electron_frohlich_coupling": 0.214, "electron_polaron_binding_meV": 5.1, "electron_polaron_mass_m_e": 0.08, "hole_frohlich_coupling": 0.477, "hole_polaron_binding_meV": 11, "hole_polaron_mass_m_e": 0.37, "mean_longitudinal_polar_phonon_meV": 24}, "ground_state": {"method": "r²SCAN+rVV10", "program": "dft", "energy_above_hull_meV_per_atom": 2, "magnetic_order": "none"}, "notes_on_the_results": {"notes": ["ε∞ is 8.15 and ε₀ is 11.0, and 1/ε∞ − 1/ε₀, as a mean over directions, is 0.0320. The longitudinal polar modes that screen most lie between 17 and 31 meV.", "Electrons, at Γ: the conductivity mass is 0.077, and α uses ⟨√m⟩² = 0.074. Summed over the polar modes, α is 0.21, and with a mean phonon of 24 meV the length √(ħ/2mω) is 46.4 Å. The polaron is bound by 5.1 meV, and its mass is 0.080.", "Holes, at Γ: the conductivity mass is 0.33, and α uses ⟨√m⟩² = 0.37. Summed over the polar modes, α is 0.48, and with a mean phonon of 24 meV the length √(ħ/2mω) is 20.9 Å. The polaron is bound by 11.4 meV, and its mass is 0.37. With the band's anisotropy, the coupling adds to the polaron's mass, to first order, as α = 0.72 would in a round band. By direction and band, the masses run from about 0.072 to 0.95 or more, so one mass stands for them only roughly.", "Each band within 0.12 eV of an edge is calculated out to 0.4 Å⁻¹ from it, and interpolated smoothly between the calculated directions. The conductivity mass is from the carriers' mean squared speed in those bands, by Boltzmann's weights. Their kT is set to two fifths of the phonons' energy, so that a parabolic band's current would be carried at that energy.", "For the coupling and the range of masses, a band is taken as a parabola in each direction, which understates α and the polaron's mass where it flattens further out. Where it doesn't reach the phonons' energy, the parabola is fitted where it comes nearest to that, and is rough. In the coupling, a split-off band counts by its Boltzmann factor at 300 K, or is left out if it's over 0.04 eV away and flat in some direction. A polaron's mass is the conductivity mass times the factor that Feynman's whole solution gives for the ellipsoid that best fits its band.", "The lowest vibration at Γ, at 18 cm⁻¹, is too near zero to tell whether the crystal would distort.", "With so narrow a calculated gap, ε∞ and a light band's mass can be far off, and the polarons' values with them."]}, "run_times": {"this_property": ["r²SCAN+rVV10 finite-difference Γ-point phonons with their ground state (24 atoms, 72 k-points): 50 min on 16 vCPUs (Intel Xeon).", "r²SCAN DFPT permittivity and Born charges with their ground state (24 atoms, 72 k-points, further k-points of its own for the field's response): 11 min on 16 vCPUs (Intel Xeon).", "r²SCAN+rVV10 single point with band energies (24 atoms, 45 k-points, bands at 105 k-points): 2.5 min on 16 vCPUs (Intel Xeon).", "Together these used 17 vCPU-hours."]}}